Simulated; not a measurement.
{"title": "Zn(CH₃)₂(g) → ZnCH₃* + CH₃*, at two atoms of one trimer (bare As and bare As) on InAs(111)B-2×2", "sort": "dissociative adsorption", "process": "epitaxy on InAs from the vapour, or its doping, pretreatment or contamination", "equation": "Zn(CH₃)₂(g) → ZnCH₃* + CH₃*", "surface": "InAs(111)B-2×2: one As trimer and one rest atom in each 2×2 unit. It is clean. The site is two atoms of one trimer (As and As), which are bare. In the equation, * marks a group on the surface.", "molecules": ["dimethylzinc"], "series": [{"series": "dissociative adsorption, as the crystal changes (reaction: Zn(CH₃)₂(g) → ZnCH₃* + CH₃*; face: (111)B-2×2; cover of the other sites: none; at two atoms of one trimer (bare As and bare As))", "what_changes": "the crystal", "here": "InAs"}, {"series": "dissociative adsorption, as the face changes (reaction: Zn(CH₃)₂(g) → ZnCH₃* + CH₃*; crystal: InAs; cover of the other sites: none)", "what_changes": "the face", "here": "(111)B-2×2, at two atoms of one trimer (bare As and bare As)"}, {"series": "dissociative adsorption, as the reaction changes (crystal: InAs; face: (111)B-2×2; cover of the other sites: none; at two atoms of one trimer (bare As and bare As))", "what_changes": "the reaction", "here": "Zn(CH₃)₂(g) → ZnCH₃* + CH₃*"}], "method": {"slab": "The slab has 6 atomic layers, and was built at the bulk's r²SCAN+rVV10 lattice constants. Its lowest two layers are held, as is the underside's ending of H on three dangling bonds in four and AsH₃ on the fourth. The top's reconstruction and cover were chosen, and weren't tested against others. For this record DFT relaxed all but the 45 held atoms of the slab's 102 (In₃₆As₄₈H₁₈), in a periodic cell of 14.90 by 14.90 Å at 60° (1.92 nm²) that is 30 Å high.", "dft": "Plane-wave PAW DFT in our DFT code, with a cutoff of 510 eV (around which the plane waves fade out), a 2×2 mesh of k-points shifted from Γ by 0.5 and 0.5 of a step, Gaussian smearing of 0.02 eV and a dipole correction. Each gas is one molecule in a box, at the same cutoff. Structures were converged on r²SCAN+rVV10's own forces, to 0.03 eV/Å unless a doubt says otherwise, by our optimiser, in which a learned potential only chooses the next point. Each energy is then a single point with a search for lower electronic states, magnetic ones included. The values in HSE06-D3(BJ), rev-vdW-DF2, RPBE and ωB97M-V are such single points on r²SCAN+rVV10's structures, and not those methods' own minima or saddles. RPBE has no dispersion term, so can put a state that dispersion binds, as it does a large adsorbed molecule, far too high.", "search": "Paths were searched with the potential PET-MAD (PET-MAD-S 1.6, learned from r²SCAN without spin), with D3(BJ) added. From 2 choices of reacting atoms it relaxed 336 poses with the bonds half made, tried to climb from 58 of them to saddles, and drove the bonds from 78 other starts, and found 1 path. One of the lowest paths was then tried in DFT. A path, or another reaction altogether, may exist.", "zero_point_terms": "They are harmonic, from the vibrations of 14 atoms at and around the reacting bonds, with all the others held. Each is for r²SCAN+rVV10's own states, and needn't suit a method whose value is between others.", "warnings": "The optimiser's points go through the program's interface for dynamics, which can warn of a trajectory's energy whenever the search jumps to an unrelated structure. A real change of electronic state at a given structure shows against its single point, and is then listed as a doubt."}, "known_errors": ["This sort of step missed our check against measurements. Against 3 measured activation energies of hydrides' and HCl's sticking on Si(001) and Ge(001), with zero-point terms added and the lowest of our mechanisms for each, r²SCAN+rVV10 was off by 0.33 eV on average (98% of their mean size), and too low in each. On the same structures the error was 0.26 eV (77%) in HSE06-D3(BJ), 0.21 eV (62%) in rev-vdW-DF2, 0.19 eV (57%) in RPBE. An apparent activation energy of sticking is only a rough measure of the saddle's energy from the gas.", "In 94 random steps of this kind, a second search with two to four times the tries found a path more than 0.1 eV lower, or one with no barrier, in 6, where barriers averaged 1.0 eV. Six slower ones hadn't ended, and neither search can find a mechanism that wasn't among its routes.", "On our structures, mostly of non-metals, VASP's single points repeated 133 of r²SCAN+rVV10's barriers to 0.008 eV on average (1% of their mean size), and 159 reaction energies to 0.012 eV (1%). A finer k-mesh moved such values by under 0.01 eV on average (under 1%), and by 0.17 eV at most.", "Energies are electronic ones, extrapolated to no smearing, with no zero-point, thermal or entropy terms and no spin–orbit coupling. They hold for this slab and coverage, and the slab's size wasn't varied for this case."], "doubts": ["Some of these results are doubtful; see the notes after them."], "reacting_bonds": {"where_the_product's_search_began": "ZnCH₃ goes to a surface As atom and CH₃ to the other", "bonds_to_form": ["Zn103–As97", "C104–As98"], "bonds_to_break": ["Zn103–C104"], "bonds_free_to_break_or_stay": ["As97–As98"]}, "outcome": "No path for this step was found, so the barrier is unknown. One search ended thus: “A fragment took another site first.” The surface after the step is the product that the potential put first, relaxed by DFT. The lowest product found is another.", "values": [{"quantity": "barrier", "definition": "No path was found.", "eV": null}, {"quantity": "adsorption energy", "definition": "The energy of the adsorbed complex less that of the reactants apart. It's negative where the gas binds, before it reacts. Only places near the reacting sites were searched.", "eV": {"r²SCAN+rVV10": -0.53, "HSE06-D3(BJ)": -0.66, "rev-vdW-DF2": -0.38, "RPBE": 0.41}, "agreement": "The slab's 3 methods with dispersion agree on the sign, and span 0.28 eV, or 53% of r²SCAN+rVV10's value. RPBE, without dispersion, has the opposite sign to r²SCAN+rVV10.", "zero_point_term_to_add_eV": {"r²SCAN+rVV10": 0.04}}, {"quantity": "reaction energy, with further reactions", "definition": "The energy of the surface after the step less that of the reactants apart. It's negative where the step releases energy. It isn't that of the equation as written, since other bonds have changed too (in the surface after the step, As4–As97 and As98–As99 parted).", "eV": {"r²SCAN+rVV10": -0.33, "HSE06-D3(BJ)": -0.43, "rev-vdW-DF2": -0.1, "RPBE": 0.56}, "agreement": "The slab's 3 methods with dispersion agree on the sign, and span 0.33 eV, or 100% of r²SCAN+rVV10's value. RPBE, without dispersion, has the opposite sign to r²SCAN+rVV10.", "zero_point_term_to_add_eV": {"r²SCAN+rVV10": 0.07}}, {"quantity": "reaction energy to the lowest product found", "definition": "The same equation's energy, to the lowest product of a separate search over sites and conformers, which was built by rule and relaxed by DFT. No path to that product was calculated. This case's series take this value. Its route or site, before it relaxed: ZnCH₃ goes to a surface As atom and CH₃ to the other. In it As97 is bonded to Zn103, As99 and As4; As98 is bonded to C104, As6 and As99; Zn103 is bonded to C108, As97 and As5; C104 is bonded to H105, H107, H106 and As98.", "eV": {"r²SCAN+rVV10": -0.99, "HSE06-D3(BJ)": -1.2, "rev-vdW-DF2": -0.69, "RPBE": 0.04}, "agreement": "The slab's 3 methods with dispersion agree on the sign, and span 0.51 eV, or 52% of r²SCAN+rVV10's value. RPBE, without dispersion, has the opposite sign to r²SCAN+rVV10."}], "states": {"about": "All of these are r²SCAN+rVV10's, unless a key names another method. An atom's number is its place in the cell, and a bonded neighbour is any atom within about 1.3 times the sum of the covalent radii, which at a saddle can be a mere contact. Energies count from the surface before the step, with any arriving gas far away. Bader's charges are left out where their basins were doubtful, and on a slab with covalent bonds between like atoms, where their signs can mislead. Löwdin's are on another scale, and are too positive by the electrons that their orbitals miss, as their mean shows. A slab's gap and edges are those of the whole thin slab at its k-points, surface states and underside included, so they aren't the material's own. Those points omit Γ, so they can overstate even the slab's gap, and serve only to compare states. Where a molecule has no bound empty level, its LUMO is a state of its box. The dipole is the whole cell's, and is positive where its positive end is on top.", "in_order": [{"state": "the surface before the step", "is": "a minimum", "lengths_Å": {"As97–As98": 2.49}, "bonded_neighbours_Å": {"As97": "As4 2.45, As98 2.49, As99 2.50", "As98": "As6 2.45, As99 2.49, As97 2.49"}, "loewdin_charges_e": {"As97": 0.08, "As98": 0.08, "mean of all atoms": 0.03}, "gap_eV": {"r²SCAN+rVV10": 1.37, "HSE06-D3(BJ)": 1.68}, "band_edges_from_the_vacuum_eV": {"r²SCAN+rVV10": {"highest_filled": -5.44, "lowest_empty": -4.07}, "HSE06-D3(BJ)": {"highest_filled": -5.61, "lowest_empty": -3.93}}, "dipole_e_Å": -1.62}, {"state": "the arriving gas", "is": "a molecule of ZnC₂H₆", "lengths_Å": {"Zn103–C104": 1.91}, "bonded_neighbours_Å": {"Zn103": "C108 1.91, C104 1.91", "C104": "H107 1.09, H105 1.09, H106 1.09, Zn103 1.91"}, "loewdin_charges_e": {"Zn103": 1.16, "C104": -1.02, "mean of all atoms": 0.04}, "homo_lumo_gap_eV": {"r²SCAN+rVV10": 5.88, "HSE06-D3(BJ)": 6.15}}, {"state": "the adsorbed complex", "is": "a minimum off the path, the lowest that was found with the gas whole, which may lie at another site", "energy_eV": -0.53, "lengths_Å": {"Zn103–C104": 1.93, "Zn103–As2": 2.99, "Zn103–As97": 3.52}, "bonded_neighbours_Å": {"As2": "In16 2.61, In14 2.61, In23 2.61, Zn103 2.99", "As97": "As4 2.46, As99 2.49, As98 2.50", "Zn103": "C104 1.93, C108 1.93, As2 2.99", "C104": "H105 1.09, H106 1.09, H107 1.09, Zn103 1.93"}, "loewdin_charges_e": {"As2": -0.34, "As97": 0.08, "Zn103": 1.19, "C104": -0.98, "mean of all atoms": 0.03}, "gap_eV": {"r²SCAN+rVV10": 1.37, "HSE06-D3(BJ)": 1.68}, "dipole_e_Å": -1.65, "other_bonds_since_the_reactants": "As2–Zn103 formed"}, {"state": "the surface after the step", "is": "a minimum", "energy_eV": -0.33, "lengths_Å": {"Zn103–As97": 2.88, "C104–As98": 1.98, "Zn103–C104": 3.95, "As97–As98": 2.43}, "bonded_neighbours_Å": {"As97": "As99 2.27, As98 2.43, Zn103 2.88", "As98": "C104 1.98, As97 2.43, As6 2.44", "Zn103": "C108 1.94, As4 2.35, As97 2.88", "C104": "H105 1.09, H107 1.09, H106 1.09, As98 1.98"}, "loewdin_charges_e": {"As97": -0.1, "As98": 0.28, "Zn103": 1.16, "C104": -0.61, "mean of all atoms": 0.03}, "gap_eV": {"r²SCAN+rVV10": 1.08, "HSE06-D3(BJ)": 1.44}, "band_edges_from_the_vacuum_eV": {"r²SCAN+rVV10": {"highest_filled": -5.3, "lowest_empty": -4.23}, "HSE06-D3(BJ)": {"highest_filled": -5.48, "lowest_empty": -4.04}}, "dipole_e_Å": -1.47, "other_bonds_since_the_reactants": "As4–Zn103 formed, and As4–As97 and As98–As99 parted"}]}, "structures": {"about": "Positions in Å of the reacting groups and the atoms that hold them, with the vacuum along +z. The slab is periodic in its plane, so two bonded atoms may be printed a cell apart. The minima and saddles are r²SCAN+rVV10's.", "the surface before the step": "As4 8.76 2.26 16.88; As6 12.29 4.30 16.89; As97 9.21 3.05 19.16; As98 11.37 4.30 19.16; As99 9.21 5.55 19.16", "the surface after the step": "As4 8.69 2.11 17.02; As6 12.43 4.31 16.89; As97 10.05 4.71 20.23; As98 12.27 4.82 19.27; As99 8.39 5.92 19.27; Zn103 9.22 2.11 19.30; C104 12.96 3.13 20.05; H105 12.45 2.26 19.65; H106 14.02 3.08 19.81; H107 12.84 3.18 21.13; C108 9.59 1.32 21.03; H109 9.00 1.81 21.81; H110 9.34 0.26 21.00; H111 10.65 1.42 21.28"}, "notes_on_the_results": {"doubts": ["By the surface after the step, As4–As97 and As98–As99 parted too. The equation doesn't show that, and the energies include it."]}, "run_times": ["relaxations with the learned potential PET-MAD and D3(BJ) (102 atoms): 26 s on 8 vCPUs (AMD EPYC).", "search for the step's paths with the learned potential PET-MAD and D3(BJ), 2 runs (111 atoms): 4,222 to 9,862 s each on 16 vCPUs (AMD EPYC, Intel Xeon).", "r²SCAN+rVV10 relaxation in our DFT code, with the learned potential PET-MAD choosing the steps, 14 runs (102 to 111 atoms): 94 to 1,064 s each on 16 vCPUs (AMD EPYC, Intel Xeon).", "r²SCAN+rVV10 single point in our DFT code, with a search for lower electronic states, 14 runs (102 to 111 atoms): 210 to 560 s each on 16 vCPUs (AMD EPYC, Intel Xeon, Intel Xeon 6975P-C, Intel Xeon Platinum 8488C).", "r²SCAN+rVV10 relaxation of a molecule in our DFT code, with the learned potential PET-MAD choosing the steps (9 atoms): 16 s on 8 vCPUs (AMD EPYC).", "r²SCAN+rVV10 single point of a molecule in our DFT code, with a search for lower electronic states (9 atoms): 17 s on 8 vCPUs (AMD EPYC).", "r²SCAN+rVV10 search for saddles and their ends in our DFT code, with the learned potential PET-MAD choosing the steps, 2 runs (111 atoms): 3,769 to 5,719 s each on 16 vCPUs (Intel Xeon).", "search for the lowest product with the learned potential PET-MAD and D3(BJ) (111 atoms): 489 s on 16 vCPUs (AMD EPYC).", "rev-vdW-DF2 single point in our DFT code, with a search for lower electronic states, 5 runs (102 to 111 atoms): 129 to 724 s each on 16 vCPUs (AMD EPYC, Intel Xeon, Intel Xeon 6975P-C).", "RPBE single point in our DFT code, with a search for lower electronic states, 5 runs (102 to 111 atoms): 130 to 364 s each on 16 vCPUs (AMD EPYC, Intel Xeon, Intel Xeon 6975P-C).", "HSE06-D3(BJ) single point in our DFT code, with a search for lower electronic states, 4 runs (111 atoms): 41 to 48 s each on one H100.", "ωB97M-V single point in our DFT code, with a search for lower electronic states, 3 runs (111 atoms): 144 to 153 s each on one H100.", "rev-vdW-DF2 single point of a molecule in our DFT code, with a search for lower electronic states (9 atoms): 94 s on 8 vCPUs (Intel Xeon).", "RPBE single point of a molecule in our DFT code, with a search for lower electronic states (9 atoms): 56 s on 8 vCPUs (Intel Xeon).", "HSE06-D3(BJ) single point of a molecule in our DFT code, with a search for lower electronic states (9 atoms): 121 s on 8 vCPUs (Intel Xeon).", "HSE06-D3(BJ) single point in our DFT code, with a search for lower electronic states (102 atoms): 40 s on one H200.", "r²SCAN+rVV10 force constants by finite differences in our DFT code, 4 runs (102 to 111 atoms): 700 to 4,157 s each on 16 vCPUs (AMD EPYC, Intel Xeon).", "r²SCAN+rVV10 force constants by finite differences in our DFT code (9 atoms): 778 s on 8 vCPUs (Intel Xeon)."]}